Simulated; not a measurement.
{"material": "amorphous SrTiO₃", "defect": "electrons trapped by the film itself, singly and as a closed-shell pair", "method": "These results are calculated by density functional theory, in the hybrid HSE06 unless a key names another functional. The film is modelled by 6 periodic cells, with no surface, which were chosen from 8 for a low energy and a wide gap. First the learned potential PET-MAD-S 1.6 quenched them from the melt at about 60 K/ps, with springs to keep hot anions from pairing. r²SCAN then aged each by keeping whichever of over 100 local disturbances lowered it, and r²SCAN+rVV10 relaxed it to zero stress. Plain r²SCAN then relaxed its atoms once more. Each site is one cell, with the deepest trap that was found in it at each charge. A pair can lie elsewhere than a single carrier, or switch several bonds, so U needn't be one trap's. Our plane-wave PAW DFT code relaxed each charge at fixed volume and spin, first in r²SCAN (500 eV) from distorted starts and from the neighbouring charges' structures, and then in HSE06 (450 eV) from the best of those, at Γ. Spin–orbit coupling and zero-point motion are left out. Charged cells have Kumagai and Oba's correction, and vertical levels that of Gake et al., both in our own code, with the film's dielectric constants from perturbation theory in r²SCAN, at Γ in one to three of its cells.", "known_error": "In our tests, mostly on vacancies, H and main-group guests in oxides and nitrides, a site's thermodynamic level in HSE06 moved by 0.05 eV in VASP at the same structures (root mean square), by 0.2 in a cell four times as large, and by 0.2 with 60% more starts, which moved a mean of six sites by 0.1. Most hardly moved, and a few by 1 eV or more. Those starts moved HSE06's vertical levels by 0.4 eV, and formation energies in both HSE06 and r²SCAN by 0.2, apart from two sites in Si₃N₄. Where we compared them, HSE06's gaps of such cells lay from about 1.5 eV under measured ones (SiO₂ and AlN) to about 1 over (Nb₂O₅), so whether a level near an edge is in a real film's gap isn't settled.", "check_against_measurements": "In HSE06, eleven vertical levels in amorphous oxides were 0.9 eV from measured absorption, photoemission and detrapping energies (root mean square), which misses our bar of 0.6, though an absorption also has the attraction that these leave out. The error in a change was 1.2 eV, against 2.1 for predicting none. HSE06's thermodynamic levels in two silicate glasses failed against redox potentials in melts: under 80% of pairs were in order, and changes were worse than predicting none. A melt compensates each charge and these cells don't, and the errors follow the defect's charge, by about 1 eV for each unit.", "definitions": "A level is the Fermi level at which two relaxed charges are equal in energy, whatever barrier lies between them. A vertical level keeps the atoms of its first charge, and has no attraction between electron and hole. Each method's edges are its own highest filled and lowest empty levels of the same cell with nothing added. They can be tail states, and they and the film's own traps can lie on the miscoordinated atoms that a fast quench leaves. U is the level at which a charge gains an electron less that at which it loses one. A carrier counts as spread if under about half of it lies in a sphere of 15 atoms' volume. So small a cell can't hold a shallow, hydrogen-like state. A state with no unpaired electron is spin-restricted. Each method has its own state of each charge, which is the lowest that it found, except that one with a spread carrier has to be 0.7 eV lower to count. Charges that weren't tried can be lower, as the film itself can trap further carriers. A bond is any contact within 0.45 Å of the covalent radii's sum that no third atom bridges at over 80°. An atom's spin or share is that in its Voronoi cell.", "charges_tried": ["0", "−1", "−2"], "site": "4 of 6", "the_host_cells_atoms_by_number_of_bonds_in_r2scan": {"O": {"2": 1, "3": 5, "4": 33, "5": 22, "6": 2}, "Sr": {"6": 5, "7": 6, "8": 7, "9": 2, "11": 1}, "Ti": {"5": 8, "6": 13}}, "structure_before_relaxing_made_from_the_r2scan_host": {"lattice_angstrom": [[11.623, 0.086, 0.203], [0.08, 11.155, -0.234], [0.199, -0.234, 11.164]], "positions_angstrom": {"O1": [11.11, 8.14, 3.81], "O2": [3.4, 0.65, 3.55], "O3": [3.21, 3.46, 8.65], "O4": [3.97, 2.57, 1.75], "O5": [3.68, 6.94, 3.27], "O6": [11.49, 10.85, 5.06], "O7": [1.55, 6.43, 5.13], "O8": [6.95, 2.61, 6.33], "O9": [7.47, 6.14, 0.04], "O10": [7.49, 2.05, 10.64], "O11": [10.13, 10.28, 2.56], "O12": [7.24, 10.14, 2.81], "O13": [3.81, 10.5, 0.5], "O14": [6.5, 9.75, 10.36], "O15": [1.1, 6.54, 2.18], "O16": [7.29, 4.49, 8.95], "O17": [10.37, 5.46, 4.07], "O18": [10.84, 2.61, 5.48], "O19": [9.62, 5.87, 9.47], "O20": [6.92, 5.01, 4.86], "O21": [10.44, 7.16, 7.26], "O22": [8.85, 0.82, 4.83], "O23": [1.67, 3.46, 6.58], "O24": [8.97, 4.5, 6.59], "O25": [1.11, 10.82, 2.01], "O26": [4.11, 9.79, 8.97], "O27": [4.5, 1.27, 10.24], "O28": [3.69, 7.41, 7.59], "O29": [6.47, 0.23, 7.85], "O30": [5.44, 8.29, 1.17], "O31": [1.37, 2.44, 2.83], "O32": [5.07, 9.1, 5.41], "O33": [5.28, 3.84, 10.75], "O34": [1.53, -1.08, 10.09], "O35": [9.07, 6.86, 1.97], "O36": [2.56, 4.17, 11.43], "O37": [2.23, 0.94, 8.79], "O38": [6.06, 7.23, 9.67], "O39": [6.73, 4.07, 1.74], "O40": [2.04, 1.56, 0.28], "O41": [11.88, 12.34, 7.32], "O42": [1.95, 9.81, 7.21], "O43": [1.0, 7.49, 8.68], "O44": [10.41, 7.88, -0.2], "O45": [7.34, 1.69, 2.69], "O46": [6.11, 0.27, 5.12], "O47": [1.86, 9.1, 3.93], "O48": [3.98, 2.0, 6.27], "O49": [5.12, 4.59, 7.12], "O50": [0.36, 3.55, 9.21], "O51": [10.92, 9.75, 8.68], "O52": [8.57, 8.22, 9.12], "O53": [8.54, 11.24, 0.61], "O54": [9.89, 2.08, 2.1], "O55": [6.88, 7.75, 4.09], "O56": [3.34, 7.62, 10.31], "O57": [10.95, 5.43, 1.13], "O58": [10.36, 1.29, 10.52], "O59": [9.04, 1.12, 7.44], "O60": [7.16, 6.52, 7.28], "O61": [9.22, 3.81, 11.27], "O62": [7.91, 9.56, 5.97], "O63": [3.8, 4.24, 4.76], "Sr64": [2.61, 4.55, 2.73], "Sr65": [7.93, 8.8, 0.78], "Sr66": [4.36, 5.59, 9.25], "Sr67": [5.87, 0.79, 0.88], "Sr68": [6.24, 6.29, 2.4], "Sr69": [6.28, 8.84, 7.84], "Sr70": [0.44, 8.44, 6.09], "Sr71": [8.75, 7.08, 5.44], "Sr72": [4.78, 6.62, 5.5], "Sr73": [5.73, 2.47, 8.61], "Sr74": [0.3, 2.85, 11.68], "Sr75": [4.07, -0.26, 6.91], "Sr76": [9.58, 3.28, 8.81], "Sr77": [4.07, 9.48, 2.87], "Sr78": [11.09, 10.5, 0.31], "Sr79": [11.42, 5.0, 6.3], "Sr80": [5.34, 2.36, 4.06], "Sr81": [8.9, 3.42, 4.0], "Sr82": [13.21, 1.59, 5.3], "Sr83": [8.6, 10.82, 9.1], "Sr84": [1.09, 6.52, -0.32], "Ti85": [5.09, 8.64, 10.75], "Ti86": [7.66, 6.33, 9.13], "Ti87": [6.98, 4.16, 0.04], "Ti88": [10.41, 7.78, 8.99], "Ti89": [8.44, 0.3, 2.99], "Ti90": [7.17, 4.59, 6.58], "Ti91": [0.86, 10.81, 8.22], "Ti92": [10.32, 1.08, 6.12], "Ti93": [1.6, 2.68, 8.3], "Ti94": [11.67, 9.97, 3.46], "Ti95": [2.65, 8.35, 8.69], "Ti96": [6.72, 9.48, 4.64], "Ti97": [7.35, 0.8, 6.34], "Ti98": [3.55, 3.05, 0.04], "Ti99": [3.61, 3.7, 6.47], "Ti100": [8.92, 1.93, 0.59], "Ti101": [10.75, 6.55, 2.76], "Ti102": [1.93, 7.31, 3.64], "Ti103": [9.43, 5.97, 0.23], "Ti104": [2.33, 1.12, 2.14], "Ti105": [3.28, 11.07, 10.12]}}, "gap_in_hse06_ev": 4.8, "gap_in_r2scan_ev": 3.43, "levels": [{"charges": "0/−1", "above_valence_edge_in_hse06_ev": 4.0, "below_conduction_edge_in_hse06_ev": 0.8, "above_valence_edge_in_r2scan_ev": 3.36}, {"charges": "−1/−2", "above_valence_edge_in_hse06_ev": 4.96, "below_conduction_edge_in_hse06_ev": -0.16, "above_valence_edge_in_r2scan_ev": 3.8, "notes_on_hse06": ["Here it lies above the conduction edge, so charge −2 is at best metastable."]}, {"charges": "0/−2", "above_valence_edge_in_hse06_ev": 4.48, "below_conduction_edge_in_hse06_ev": 0.32, "above_valence_edge_in_r2scan_ev": 3.58}], "vertical_levels": [{"from_charge": "−1", "to_charge": "0", "above_valence_edge_in_hse06_ev": 2.8, "below_conduction_edge_in_hse06_ev": 1.99}, {"from_charge": "−2", "to_charge": "−1", "above_valence_edge_in_hse06_ev": 3.73, "below_conduction_edge_in_hse06_ev": 1.06}], "u_by_charge_in_hse06_ev": {"−1": 0.96}, "states_in_hse06": [{"charge": "0", "unpaired_electrons": 0, "lowest_of_the_charges_tried_at_fermi_levels": "below 4.00 eV", "unpaired_electrons_tried_in_either_method": [0], "starts": {"HSE06": 2, "r²SCAN": 2}, "largest_force_ev_per_angstrom": 0.01, "relaxed_positions_of_atoms_that_moved_over_0.15_angstrom": {"O19": [9.6, 5.92, 9.63], "O39": [6.51, 4.08, 1.77], "O44": [10.55, 8.23, -0.28], "O61": [9.12, 3.78, 11.39], "Ti87": [6.83, 4.14, 0.08], "Ti103": [9.3, 5.82, 0.3]}}, {"charge": "−1", "unpaired_electrons": 1, "carriers": "bound", "lowest_of_the_charges_tried_at_fermi_levels": "above 4.00 eV", "correction_included_in_hse06_ev": 0.09, "atoms_with_most_spin": [{"atom": "Ti86", "spin": 0.83, "bonds": "O at 1.95, O at 2.05, O at 2.06, O at 2.10, O at 2.14, O at 2.17 Å"}], "other_minima": [{"uncorrected_energy_over_this_in_hse06_ev": 0.07, "unpaired_electrons": 1}, {"uncorrected_energy_over_this_in_hse06_ev": 0.2, "unpaired_electrons": 1}, {"uncorrected_energy_over_this_in_hse06_ev": 0.31, "unpaired_electrons": 1}], "unpaired_electrons_tried_in_either_method": [1], "starts": {"HSE06": 6, "r²SCAN": 7}, "largest_force_ev_per_angstrom": 0.027, "relaxed_positions_of_atoms_that_moved_over_0.15_angstrom": {"O13": [3.7, 10.63, 0.54], "O19": [9.76, 5.94, 9.67], "O39": [6.51, 4.09, 1.72], "O44": [10.57, 8.31, -0.27], "O51": [10.94, 9.8, 8.54], "Sr78": [11.14, 10.64, 0.33], "Ti103": [9.31, 5.8, 0.29]}}, {"charge": "−2", "unpaired_electrons": 0, "carriers": "bound", "correction_included_in_hse06_ev": 0.33, "trapped_pairs": [{"what": "a pair of electrons", "mainly_on": [{"atom": "Ti87", "share": 0.34, "bonds": "O at 1.76, O at 2.03, O at 2.10, O at 2.12, O at 2.17, O at 2.33 Å"}, {"atom": "Ti103", "share": 0.32, "bonds": "O at 1.91, O at 1.93, O at 1.95, O at 1.99, O at 2.06 Å"}]}], "other_minima": [{"uncorrected_energy_over_this_in_hse06_ev": 0.13, "unpaired_electrons": 0}], "unpaired_electrons_tried_in_either_method": [0], "starts": {"HSE06": 2, "r²SCAN": 12}, "largest_force_ev_per_angstrom": 0.029, "relaxed_positions_of_atoms_that_moved_over_0.15_angstrom": {"O9": [7.39, 6.28, -0.01], "O39": [7.06, 4.17, 1.85], "O44": [10.57, 8.23, -0.32], "O45": [7.2, 1.62, 2.77], "O51": [10.94, 9.76, 8.51], "O54": [9.76, 1.99, 2.1], "O61": [9.41, 3.62, 11.19], "Sr81": [8.79, 3.47, 3.9], "Ti87": [7.21, 4.19, 0.1], "Ti103": [9.29, 5.76, 0.27]}}]}